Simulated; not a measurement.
{"formula": "Cs2LiAuCl6", "space_group": "I4/mmm", "property": "Bader charges", "method": {"name": "r²SCAN+rVV10, with Bader's analysis of the density", "program": "our DFT code", "known_error": "In our tests on over 100 crystals, our DFT code's and VASP's mean charges of an element differed by 0.01 e in the median, and by about 0.3 e at most, in perchlorates, where our DFT code's match a calculation with all the electrons."}, "notes": ["Sites are numbered by element in the order of the structure's list, and are given only where an element's atoms differ by 0.05 e or more.", "A Bader charge is not an oxidation state: in a salt it's usually smaller, and in an alloy it also counts how the atoms share the space.", "Our own script averages the atoms' charges, and gives any maximum of the density on a bond between two like atoms of a non-metal or metalloid to those atoms.", "The values leave out spin–orbit coupling.", "The remaining notes are on the crystal's structure and ground state.", "In our tests on compounds of Rh, Ir, Pd, Pt or Au with oxygen or a halogen, the gap in r²SCAN+rVV10 was typically 30 to 50% narrower than HSE06's, which may itself be too wide."], "structure": {"cell": {"a": 7.166, "c": 10.841}, "sites": [["Cs", "4d", 0, 0.5, 0.25], ["Li", "2a", 0, 0, 0], ["Au", "2b", 0, 0, 0.5], ["Cl", "4e", 0, 0, 0.2078], ["Cl", "8h", 0.2723, 0.2723, 0]], "relaxed_in": "r²SCAN+rVV10", "starting_structure": "a calculated one from the Open Quantum Materials Database"}, "values": {"mean_charges_e": {"Cs": 0.88, "Li": 0.91, "Au": 0.87, "Cl": -0.59}, "charges_of_unlike_sites_e": {"Cl1": -0.81, "Cl2": -0.48}, "mean_basin_volumes_Å3": {"Cs": 36.7, "Li": 3.7, "Au": 18.3, "Cl": 30.5}}, "ground_state": {"method": "r²SCAN+rVV10", "program": "our DFT code", "energy_above_hull_meV_per_atom": 14, "magnetic_order": "none"}, "run_times": {"this_property": ["Our DFT code, r²SCAN+rVV10 single point with Bader charges (10 atoms, 144 k-points): 31 s on 4 vCPUs (Intel Xeon)."]}}